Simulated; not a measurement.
{"reaction": "CoCl2(PMe3) → CoCl2 + PMe3", "what": "Loss of PMe3 from dichloro(trimethylphosphine)cobalt as a neutral molecule, in the gas", "ligands": {"PMe3": "trimethylphosphine"}, "about": "Each species is calculated as one uncharged molecule in vacuum, in its lowest form found, whatever its form in a real solid, liquid or vapour. Molecules are chosen to fill series, and some have never been made.", "series": ["Loss of PMe3 from MCl2(PMe3) as a neutral molecule, in the gas", "Loss of L from CoCl2L as a neutral molecule, in the gas"], "method": {"program": "The DFT code, in Gaussian basis sets, with all electrons and scalar relativity (X2C).", "structures": "Shapes, conformers and spins were searched with the learned potential OrbMol-v2. The lowest few of each spin were then relaxed in PBE0-D3(BJ), which also gave the harmonic vibrations. That used x2c-TZVPPall on C and H, and the energies' basis on other atoms.", "energies": "Single points on those structures, each with a search for lower electronic states, in x2c-TZVPPall (quadruple zeta from K on) with added diffuse functions, and with no counterpoise correction. Open shells are unrestricted, and so is a singlet where that lowers it. Each species has the spin that is lowest in ωB97M-V, which is the main method. ωB97M(2) is a double hybrid. Its second-order term can fail badly for a partly filled d shell, above all in the first row.", "CCSD(T)": "On restricted Hartree–Fock orbitals, in x2c-TZVPPall, plus MP2's change on going to x2c-QZVPPall with added diffuse functions. Hf to Hg instead have cc-pwCVTZ-PP and cc-pwCVQZ-PP, with core potentials. The valence is correlated, with any shells just under it, and the rest is frozen. It isn't extrapolated to a complete basis.", "thermal_terms": "An ideal gas at 1 bar, of rigid rotors with PBE0-D3(BJ)'s unscaled harmonic vibrations. The entropy of modes under about 100 cm⁻¹ is damped by Grimme's formula. Only one conformer counts, so entropies and free energies of floppy molecules are rough. All the methods share these terms, and the spin–orbit shift.", "charges_and_bond_orders": "Intrinsic charges and spin populations come from the DFT code's own form of intrinsic atomic orbitals, and bond orders are Wiberg–Mayer indices in similar orbitals.", "spin_orbit_coupling": "Only degenerate radicals' first-order lowering is counted, from their PBE0 orbitals, or for a free atom from the DFT code's built-in PBE atom."}, "check_against_measurements": "On 25 measured binding enthalpies of neutral ligands (mostly CO on transition metals, and amines and ethers on group 13), ωB97M-V is off by a mean of 13 kJ/mol (12%), and misses the marks that were set beforehand. Its changes between like molecules are 52% off, and 23 of the 27 clear ones have the right sign. The other methods' mean errors are PBE0-D3(BJ) 14% (a miss), r²SCAN-D4 17% (a miss), ωB97M(2) 27% (a miss), CCSD(T) 9.9% on 18. CCSD(T)'s leaves out 2 cases with a free Cu atom or opposed spins, withheld by a rule made after this check showed that such values can be far off.", "check_of_the_search": "Of 139 random reactions that were searched again, with 2.5 times the effort and other random starts, 0 of 263 species and 2 of 32 saddles came out over 4 kJ/mol lower. The largest fall in a barrier was 41 kJ/mol (13%). The reaction enthalpies moved by a mean of 0.1 kJ/mol (0.04%). That leaves out 1 whose repeat hadn't ended.", "doubts": ["Some of these results are doubtful; see the notes after them."], "products_less_reactants": {"enthalpy_at_298_K_kJ_per_mol": {"ωB97M-V": 118.0, "PBE0-D3(BJ)": 131.7, "r²SCAN-D4": 136.2, "ωB97M(2)": 125.2, "CCSD(T)": 122.7}, "agreement": "The 5 values agree on its sign. They span 18 kJ/mol, or 15% of ωB97M-V's.", "its_parts_kJ_per_mol": {"ωB97M-V electronic energy": 128.9, "spin–orbit shift": -6.2, "PBE0-D3(BJ) zero-point energy": -4.6, "heating to 298 K": -0.2}, "PBE0-D3(BJ)_entropy_at_298_K_J_per_mol_K": 127, "ωB97M-V_Gibbs_energy_at_1_bar_kJ_per_mol": {"298 K": 80, "500 K": 52, "700 K": 24}, "D3(BJ)_dispersion's_part_of_PBE0's_value_kJ_per_mol": 16.2}, "the_broken_bond_in_PBE0-D3(BJ)": {"ligand": "PMe3", "distances_Å": {"Co–P": 2.354}, "bond_order": 0.45, "relaxed_force_constant_N_per_m": 102, "ligand's_intrinsic_charge_e": 0.24, "ligand's_Bader_charge_e": 0.27, "electronic_energy_to_part_the_unrelaxed_fragments_kJ_per_mol": 173, "their_relaxation_afterwards_kJ_per_mol": {"the rest": -19, "the ligand": -12}}, "ceilings_on_the_rate": {"method": "A rough ceiling, as no path was searched: the equilibrium constant, times the rate at which the two products would rejoin if every collision of hard spheres 5 Å across did so, and at most kT/h. A barrier to rejoining, a change of spin or the need to line up makes the real rate lower, perhaps by powers of ten. It's the forward rate alone, in the high-pressure limit, so a small molecule at a reactor's pressure can be far slower, and a surface far faster. The rates aren't checked against measurements, and an error of 10 kJ/mol changes one 8-fold at 300 °C. The methods share their entropies, whose error can be tenfold too, and isn't in the spread.", "200 °C": {"log10_of_the_rate_per_s": {"ωB97M-V": 3.6, "PBE0-D3(BJ)": 2.1, "r²SCAN-D4": 1.6, "ωB97M(2)": 2.8, "CCSD(T)": 3.1}, "spread_across_methods_in_powers_of_ten": 2.0, "in_ωB97M-V": {"set_by": "the products' parting", "ΔH_kJ_per_mol": 117, "log10_of_the_prefactor_of_exp(−ΔH/RT)_per_s": 16.5}}, "300 °C": {"log10_of_the_rate_per_s": {"ωB97M-V": 5.9, "PBE0-D3(BJ)": 4.6, "r²SCAN-D4": 4.2, "ωB97M(2)": 5.2, "CCSD(T)": 5.5}, "spread_across_methods_in_powers_of_ten": 1.7, "in_ωB97M-V": {"set_by": "the products' parting", "ΔH_kJ_per_mol": 116, "log10_of_the_prefactor_of_exp(−ΔH/RT)_per_s": 16.5}}, "400 °C": {"log10_of_the_rate_per_s": {"ωB97M-V": 7.5, "PBE0-D3(BJ)": 6.5, "r²SCAN-D4": 6.1, "ωB97M(2)": 7.0, "CCSD(T)": 7.2}, "spread_across_methods_in_powers_of_ten": 1.4, "in_ωB97M-V": {"set_by": "the products' parting", "ΔH_kJ_per_mol": 116, "log10_of_the_prefactor_of_exp(−ΔH/RT)_per_s": 16.5}}}, "species": [{"species": "CoCl2(PMe3)", "name": "dichloro(trimethylphosphine)cobalt", "formula": "C3H9Cl2CoP", "spin": "quartet", "⟨S²⟩_in_ωB97M-V": 3.761, "spins_tried": ["doublet", "quartet"], "electronic_energies_of_other_low_spins_over_this_one_kJ_per_mol": {"broken-symmetry doublet (a mixture of spins, with ⟨S²⟩ = 0.99 in ωB97M-V)": {"ωB97M-V": 42.4, "PBE0-D3(BJ)": 44.1, "r²SCAN-D4": 10.0, "ωB97M(2)": -5.7}}, "starts_relaxed": {"by the learned potential": 82, "by DFT, until clearly higher": 4}, "in_PBE0-D3(BJ)": {"bonds_to_the_centre": [{"ligand": "Cl", "count": 1, "distances_Å": {"Co–Cl": 2.162}, "bond_order": 0.53, "relaxed_force_constant_N_per_m": 187, "ligand's_intrinsic_charge_e": -0.67}, {"ligand": "Cl", "count": 1, "distances_Å": {"Co–Cl": 2.146}, "bond_order": 0.56, "relaxed_force_constant_N_per_m": 191, "ligand's_intrinsic_charge_e": -0.66}, {"ligand": "PMe3", "count": 1, "distances_Å": {"Co–P": 2.354}, "bond_order": 0.45, "relaxed_force_constant_N_per_m": 102, "ligand's_intrinsic_charge_e": 0.24}], "angles_degrees": {"Cl–Co–Cl": [149], "Cl–Co–P": [101, 110]}, "centre's_charge_e": {"intrinsic": 1.08, "Bader": 1.04}, "centre's_intrinsic_spin_population": 2.64, "dipole_moment_D": 7.08, "highest_filled_level_eV": -6.89, "orbital_gap_eV": 4.45, "zero_point_energy_kJ_per_mol": 306.2, "entropy_at_298_K_J_per_mol_K": 475, "strongest_harmonic_infrared_bands_[cm⁻¹,km/mol]": [[436, 100], [967, 50], [979, 97], [1314, 28], [1456, 24]], "atoms_Å": "Co 0.000 0.000 0.000; Cl 2.161 0.049 0.008; Cl -1.827 -0.968 0.573; C 0.239 1.820 -2.945; P -0.468 1.922 -1.276; C -2.216 2.334 -1.528; C 0.277 3.421 -0.574; H -0.226 0.996 -3.488; H 0.083 2.749 -3.497; H 1.306 1.617 -2.859; H -2.330 3.232 -2.139; H -2.689 2.488 -0.558; H -2.714 1.494 -2.012; H 1.344 3.247 -0.438; H 0.122 4.281 -1.227; H -0.165 3.625 0.402"}}, {"species": "CoCl2", "name": "cobalt dichloride", "formula": "Cl2Co", "spin": "quartet", "⟨S²⟩_in_ωB97M-V": 3.762, "spins_tried": ["doublet", "quartet"], "starts_relaxed": {"by the learned potential": 14, "by DFT, until clearly higher": 7}, "in_PBE0-D3(BJ)": {"bonds_to_the_centre": [{"ligand": "Cl", "count": 2, "distances_Å": {"Co–Cl": 2.078}, "bond_order": 0.7, "relaxed_force_constant_N_per_m": 259, "ligand's_intrinsic_charge_e": -0.57}], "angles_degrees": {"Cl–Co–Cl": [180]}, "centre's_charge_e": {"intrinsic": 1.14, "Bader": 1.13}, "centre's_intrinsic_spin_population": 2.72, "dipole_moment_D": 0.0, "highest_filled_level_eV": -8.91, "orbital_gap_eV": 5.1, "zero_point_energy_kJ_per_mol": 6.2, "entropy_at_298_K_J_per_mol_K": 286, "strongest_harmonic_infrared_bands_[cm⁻¹,km/mol]": [[517, 136]], "atoms_Å": "Co 0.000 0.000 0.000; Cl 1.914 -0.269 0.765; Cl -1.914 0.269 -0.765"}}, {"species": "PMe3", "name": "trimethylphosphine", "formula": "C3H9P", "smiles": "CP(C)C", "spin": "singlet"}], "notes_on_the_results": {"doubts": ["The methods disagree on the spin of CoCl2(PMe3): the broken-symmetry doublet (a mixture of spins, with ⟨S²⟩ = 0.99 in ωB97M-V) is lower in ωB97M(2). Every value is for the quartet."]}, "run_times": ["search over shapes, conformers and spins, with the learned potential OrbMol-v2, 3 runs (3 to 16 atoms): 10 to 176 s each on 4 vCPUs (AMD EPYC).", "PBE0-D3(BJ) relaxations and vibrations, in the DFT code (16 atoms): 1,609 s on 8 vCPUs (AMD EPYC).", "single points in four functionals, with PBE0's charges and bond orders, in the DFT code, 2 runs (16 atoms): 448 to 451 s each on 8 vCPUs (AMD EPYC).", "PBE0-D3(BJ) relaxations and vibrations, in the DFT code, 2 runs (3 to 13 atoms): 23 to 777 s each on 4 vCPUs (AMD EPYC).", "single points in four functionals, with PBE0's charges and bond orders, in the DFT code, 2 runs (3 to 13 atoms): 56 s each on 4 vCPUs (AMD EPYC).", "CCSD(T) in a triple-zeta basis, and MP2 in a quadruple-zeta one, in the DFT code, in which at least one calculation stopped for want of memory (16 atoms): 504 s on 16 vCPUs (AMD EPYC).", "CCSD(T) in a triple-zeta basis, and MP2 in a quadruple-zeta one, in the DFT code (16 atoms): 4,997 s on 32 vCPUs (AMD EPYC).", "CCSD(T) in a triple-zeta basis, and MP2 in a quadruple-zeta one, in the DFT code (3 atoms): 91 s on 4 vCPUs (AMD EPYC).", "CCSD(T) in a triple-zeta basis, and MP2 in a quadruple-zeta one, in the DFT code (13 atoms): 18 s on 16 vCPUs (AMD EPYC).", "PBE0-D3(BJ) single points of the two unrelaxed fragments, in the DFT code (3 atoms): 19 s on 4 vCPUs (AMD EPYC)."]}